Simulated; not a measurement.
{"formula": "K2MgNiF6", "space_group": "P4/mmm", "property": "band gap", "method": {"name": "HSE06, without phonons or spin–orbit coupling", "program": "dft", "known_error": "In our tests on 44 magnetic insulators of 3d metals, HSE06 missed the measured gap, mostly an edge of absorption, by 0.7 eV on average, and was usually too wide."}, "notes": ["Whether the gap is direct is judged in the zone of the magnetic cell, which is twice as large as the crystal's primitive cell and folds its bands.", "Excitations within a partly filled d shell can absorb light far below this gap.", "The remaining notes are on the crystal's structure and ground state.", "r²SCAN+U can choose the wrong magnetic order, or give one to a crystal that really has none."], "values": {"band_gap_eV": 6.38, "gap_type": "direct", "least_direct_gap_eV": 6.38, "sizes_of_the_largest_moments_within_atomic_spheres_μB": {"Ni": 1.75}}, "structure": {"cell": {"a": 4.001, "c": 7.988}, "sites": [["K", "2g", 0, 0, 0.2521], ["Mg", "1c", 0.5, 0.5, 0], ["Ni", "1d", 0.5, 0.5, 0.5], ["F", "2e", 0, 0.5, 0.5], ["F", "2f", 0, 0.5, 0], ["F", "2h", 0.5, 0.5, 0.2485]], "relaxed_in": "r²SCAN+U (U = 2.4 eV on Ni)", "starting_structure": "a calculated one, made by putting other elements into a structure from the Materials Project or the Crystallography Open Database and relaxing it with the learned potential PET-OMat"}, "ground_state": {"method": "r²SCAN+U", "program": "dft", "energy_above_hull_meV_per_atom": 1, "band_gap_eV": 5.27, "magnetic_order": "antiferromagnetic"}, "run_times": {"this_property": ["HSE06 single point with band energies (20 atoms, 32 k-points, bands at 2 k-points, spin-polarised): 35 s on 16 vCPUs (AMD EPYC)."]}}